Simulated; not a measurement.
{"film": "amorphous In–Ga–Zn oxide (In:Ga:Zn = 1:3:6)", "defect": "an oxygen vacancy", "method": "Plane-wave PAW DFT in VASP 6.6.1, with the potentials In_d, Ga_d_GW, Zn, O and H, at 450 eV, in a periodic amorphous cell of about 72 metal atoms, made self-consistent at the one k-point (¼, ¼, ¼). Each run begins with a rough one in PBEsol, which in a charged cell gives a BRMIX warning, as it starts from neutral atoms. Every run is a single point at a structure that r²SCAN relaxed in our DFT code, in a cell that a learned potential had quenched. A defect's structure is a minimum from a search about one site. It needn't be the lowest there, nor its charge the stable one. The cell has one defect for about 100 O, and a uniform background cancels any charge. Its O are matched to the perfect film's by the least movement, which also names any vacant site, and a distance from the defect is from the nearest of that site and its H. r²SCAN and LAK are meta-GGAs, and HSE06 is a screened hybrid. A shift is a core electron's binding energy, as XPS sees it, less its element's mean in the perfect cell. An initial-state shift has no hole, and is that of the depth of r²SCAN's 1s level, for the metals too. A shift with the hole comes from the cost in total energy of taking an electron from one atom's O 1s, In 3d, Ga 2p or Zn 2p shell and out of the cell, while the valence electrons relax, without spin, and the atoms and the other core electrons are held. That cost less the 1s level's depth is set against its mean over eight O, or two atoms of that metal, drawn at random from the perfect cell, and the difference is added to the initial-state shift. A defect's cell is aligned with the perfect one on the levels of the half of the atoms that lie furthest from the defect. The atoms described are any hydroxyl's O, the nearest metal to any H on metal and, where electrons are trapped, the nearby metal or pair of metals whose spheres gain most s electrons in r²SCAN. Beside an H, those must also match the metals that hold the electrons in our DFT code. If that leaves no O or no metal, the most changed one is added, which is that within 4 Å whose 1s level the defect moves most, up or down. In, Ga and Zn count as bonded to O within 2.65, 2.35 and 2.5 Å, and to H within 2.45, 2.2 and 2.25, and H to O within 1.3.", "film's_making": "The film is modelled by 8 cubic, periodic and stoichiometric cells of 154 atoms, with no surface and no hydrogen of their own. A learned potential cooled each from a melt, at 10 K/ps from 1,900 to 700 K, at no pressure. r²SCAN relaxed the cells to zero pressure, though a cube keeps a shear stress of about 1 GPa, and aged them: it put a vacancy (neutral, and +2) or a proton at each O, or a hydride beside each metal atom, relaxed, undid that and relaxed again, and kept any form that was over 0.04 eV lower with no O–O or metal–metal bond. A wider search can still find lower ones. A sputtered or ALD film isn't made so, and its structure may differ.", "known_errors": "An initial-state shift can have the wrong sign beside a defect: in our first 450 or so defects, r²SCAN's hole added 0.4 to 1.0 eV at a hydroxyl, and took 0.3 to 1.0 eV from a metal with trapped electrons, 0.2 ± 0.1 from a hydride's metal and 0.1 ± 0.2 from an O beside a vacancy. Beside a charged defect that was alone, with no free carriers, the shifts would be roughly 0.2 eV higher for each positive charge and lower for each negative one, which can be 100% of them, and that isn't added. The few drawn atoms leave the zero of the shifts with a hole unsure by about 0.04 eV, or 8% of a shift of 0.5 eV. In five defects' cells, a cutoff of 600 eV or four k-points moved r²SCAN's shifts by at most 0.01 eV, or 2% of their mean size. Between gases, such shifts were within about 5% of those of PySCF with all electrons, though each metal had only two or three gases. No larger cell was tried, and no second code has repeated a film.", "lab_check": "Against hydroxyls' measured O 1s shifts in eight crystalline hydroxides and oxyhydroxides, r²SCAN's were 14% (0.16 eV) off on average, mostly too small, which passes our bar of 25%. LAK's and HSE06's were 12% off. In amorphous InGaZnO₄, ZnGa₂O₄ and ZnAl₂O₄, seven separations of O 1s from a metal's line, less the same in that metal's own oxide, were 92% (0.23 eV) off in r²SCAN, which misses that bar, though the sources themselves scatter by 0.1 to 0.3 eV. The shifts of metal–metal bonds in GaSe and InSe had the right sign and were 33% too small, but are too few for a test. No shift at a vacancy or a hydride was checked.", "series": "XPS shifts: oxygen vacancies in amorphous In–Ga–Zn oxide (In:Ga:Zn = 1:3:6)", "cell": {"name": "cell 2, site 124", "atoms_with_no_defect": "In7 Ga21 Zn42 O84", "side_Å": 12.38, "film's_density_g/cm³": 5.44}, "charge": "0", "metals_about_the_vacant_site_in_the_perfect_film": "GaZn3", "atoms_within_4_Å_of_the_defect_or_described_below,_by_their_numbers_in_this_cell,_xyz_in_Å": "the vacant site: 0.00 0.00 0.00; Zn 51: 1.83 0.66 0.76; Zn 41: -0.42 -1.53 1.39; O 138: -1.28 -0.90 -1.64; O 92: 0.83 -2.22 -0.02; Zn 52: -1.57 1.07 -1.61; O 132: 0.85 2.24 1.07; O 121: 0.64 -0.40 2.52; Ga 23: 0.37 -1.87 -1.82; O 117: -2.48 -0.62 1.37; O 112: 1.42 -0.58 -2.55; O 106: -2.21 2.03 -0.05; Ga 25: 1.51 1.21 -2.36; Zn 49: -2.61 -1.58 -0.44; O 122: 2.54 1.61 -0.86; O 149: -0.10 2.01 -2.43; Ga 18: -2.56 1.21 1.55; O 115: -1.38 1.70 2.87; O 82: 3.32 -0.26 1.54; Zn 33: -0.72 0.19 3.83; Ga 16: 2.41 -0.69 3.10", "atoms": [{"line": "O 1s of atom 92", "is": "the most changed O within 4 Å", "neighbours_(and_how_many_O_each_metal_has)": "Ga at 1.90 Å (3 O), Ga at 1.90 Å (4 O), Zn at 2.01 Å (4 O)", "from_the_defect_Å": 2.37, "in_the_perfect_film": "Ga at 1.79 Å (4 O), Ga at 1.82 Å (4 O), Zn at 2.34 Å (5 O)", "moved_from_there_Å": 0.38, "initial-state_shift_in_r²SCAN_eV": 0.56, "of_which_the_change_from_the_perfect_film_eV": 0.59, "shift_with_the_hole_eV": {"r²SCAN": 0.43, "LAK": 0.46, "HSE06": 0.46}}, {"line": "Ga 2p of atom 23", "is": "a metal with a share of the trapped electrons", "neighbours": "O at 1.82, 1.90 and 1.92 Å; nearest metal Ga at 2.36 Å", "from_the_defect_Å": 2.64, "in_the_perfect_film": "O at 1.79, 1.79, 1.85 and 1.93 Å; nearest metal Zn at 2.84 Å", "moved_from_there_Å": 0.73, "s_electrons_gained_in_r²SCAN": 0.08, "initial-state_shift_in_r²SCAN_eV": -0.1, "of_which_the_change_from_the_perfect_film_eV": -0.14, "shift_with_the_hole_eV": {"r²SCAN": -0.46, "LAK": -0.5, "HSE06": -0.51}}], "other_atoms_within_4_Å": {"columns": "the atom (and its neighbours), its distance from the defect in Å, its initial-state shift in r²SCAN, and the change in that from the perfect film, in eV", "rows": ["Zn 51 (4 O) 2.09 0.53 0.54", "Zn 41 (4 O, was 5 O) 2.11 0.85 0.33", "O 138 (InGaZn2) 2.26 0.57 0.20", "Zn 52 (4 O, was 5 O) 2.49 0.42 0.13", "O 132 (GaZn2, was GaZn3) 2.62 -0.57 -0.49", "O 121 (GaZn3) 2.63 0.33 0.04", "O 117 (GaZn3) 2.89 0.67 0.16", "O 112 (Ga2Zn) 2.97 -0.58 -0.50", "O 106 (Ga2Zn) 3.00 0.47 0.10", "Ga 25 (4 O) 3.05 -0.07 -0.35", "Zn 49 (4 O) 3.08 0.12 0.03", "O 122 (Ga2Zn2) 3.13 0.03 -0.37", "O 149 (GaZn2) 3.16 0.17 -0.17", "Ga 18 (4 O) 3.23 0.30 0.04", "O 115 (GaZn3) 3.61 -0.02 -0.17", "O 82 (GaZn3) 3.67 0.37 0.12", "Zn 33 (4 O) 3.90 0.04 0.05", "Ga 16 (4 O) 3.98 0.18 0.10"]}, "initial-state_shifts_in_r²SCAN_of_the_cell's_83_O": {"mean_change_from_the_perfect_film_of_the_11_within_4_Å_eV": -0.05, "greatest_eV": {"here": 0.91, "at_the_same_sites_in_the_perfect_film": 0.78}, "number_over_+0.8_eV": {"here": 1, "at_the_same_sites_in_the_perfect_film": 0}}, "mean_seconds_for_one_hole_on_16_vCPUs,_with_the_last_two_starting_from_r²SCAN's_orbitals": {"the start in PBEsol": 178, "r²SCAN": 250, "LAK": 336, "HSE06": 2294}, "run_times": ["r²SCAN ground state, with core levels and field gradients, in VASP, 2 runs (153 to 154 atoms): 357 to 499 s each on 16 vCPUs (Intel Xeon).", "single points with a core hole in r²SCAN, then LAK, then HSE06, in VASP, 2 runs (153 atoms): 2,430 to 3,691 s each on 16 vCPUs (AMD EPYC, Intel Xeon).", "LAK ground state, with core levels and field gradients, in VASP (153 atoms): 561 s on 16 vCPUs (Intel Xeon).", "HSE06 ground state, with core levels and field gradients, in VASP (153 atoms): 2,588 s on 16 vCPUs (AMD EPYC)."]}